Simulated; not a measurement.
{"formula": "Ca6Bi3As", "space_group": "P2_1/c", "property": "orbital make-up of the electronic states", "method": {"name": "r²SCAN+rVV10, with Löwdin's projections of the states", "program": "our DFT code", "known_error": "In our tests on 61 crystals, our DFT code and VASP agreed within 0.05 eV on a centre and 1 point on a share nine times in ten, but another choice of orbitals often changes a share by 10 to 60% of itself, and typically moves a centre by 0.1 eV, or by 0.3 for an early metal's d and 0.7 for a metal's p."}, "notes": ["Our DFT code projects the states on free atoms' orbitals, made orthogonal by Löwdin's method, and our own script averages over energy, so counts and shares are approximate.", "A shell's centre is the mean energy of the middle 80% of its filled states, over all its element's atoms, and its marks are the means around their 10% and 90% points. Its count includes its share of the bonds, so a formally empty shell has one too.", "Energies are from the valence-band top, and states are counted down to −17 eV. A shell may have gaps between its marks, so its centre is a mean and needn't be a level. Weight in a distant band can pull a mark far out, and the centre too.", "The shares of the highest filled and the lowest empty state are means over any states that are degenerate with them. Those within 0.3 eV can differ, since a flatter band nearby can outweigh that state.", "The rest of the states lies in shells that aren't named, such as most elements' outer s, or in no orbital, as between the atoms. At the lowest empty state it is so large that the named shells are a poor description. Most metals' empty p shells aren't projected on, so their neighbours' counts and shares take in part of that weight.", "The empty d shell of Ca is projected on for the shares, and not for the counts.", "The d shell of Ca is wide enough to take in part of the neighbours' states, so its weight in the filled states can be too high.", "These states are calculated without spin–orbit coupling, which would split Bi 6p, and could mix or swap the make-up of the band edges.", "The remaining notes are on the crystal's structure and ground state.", "The ground state's two gaps alone don't show whether spin–orbit coupling has inverted the bands.", "Without spin–orbit coupling, the gap in r²SCAN+rVV10 of a compound of Pb, Bi or Po can be far wider than the real one, as it is in PbTe and Bi₂Te₃.", "With spin–orbit coupling a gap in r²SCAN+rVV10 is usually too narrow, unless the bands are inverted, so it needn't be nearer the real one than the gap without."], "values": {"filled_shells": {"Bi 6s": {"electrons_per_atom": 1.8, "centre_eV": -9.8, "lower_mark_eV": -10.1, "upper_mark_eV": -9.4}, "Bi 6p": {"electrons_per_atom": 4.9, "centre_eV": -1.18, "lower_mark_eV": -2.4, "upper_mark_eV": -0.3}, "As 4s": {"electrons_per_atom": 1.8, "centre_eV": -9.8, "lower_mark_eV": -10.0, "upper_mark_eV": -9.2}, "As 4p": {"electrons_per_atom": 5.0, "centre_eV": -1.72, "lower_mark_eV": -2.6, "upper_mark_eV": -0.7}}, "shares_within_0.3_eV_of_the_valence_band_top_percent": {"Bi 6p": 68, "Ca 3d": 25, "As 4p": 3, "the rest": 4}, "shares_within_0.3_eV_of_the_conduction_band_bottom_percent": {"Ca 3d": 56, "Bi 6s": 4, "Bi 6p": 3, "As 4s": 1, "the rest": 36}, "shares_of_the_highest_filled_state_percent": {"Bi 6p": 66, "Ca 3d": 27, "As 4p": 5, "the rest": 2}, "shares_of_the_lowest_empty_state_percent": {"Ca 3d": 21, "Bi 6s": 18, "As 4s": 4, "Bi 6p": 3, "the rest": 53}}, "structure": {"cell": {"a": 7.702, "b": 8.219, "c": 13.266, "beta": 124.88}, "sites": [["Ca", "4e", 0.1333, 0.1802, 0.4385], ["Ca", "4e", 0.2488, 0.7022, 0.4267], ["Ca", "4e", 0.4003, 0.07, 0.2593], ["Bi", "2a", 0, 0, 0], ["Bi", "4e", 0.2228, 0.0755, 0.7468], ["As", "2d", 0.5, 0, 0.5]], "relaxed_in": "r²SCAN+rVV10", "starting_structure": "a calculated one from the Alexandria database"}, "ground_state": {"method": "r²SCAN+rVV10", "program": "our DFT code", "energy_above_hull_meV_per_atom": 63, "magnetic_order": "none"}, "run_times": {"this_property": ["Our DFT code, r²SCAN+rVV10 single point with density of states, 2 runs (20 atoms, 48 k-points, 280-point k-mesh for the density of states): 79 to 93 s each on 16 vCPUs (AMD EPYC).", "Of these, the runs added for the analysis of the shells (methods run: r²SCAN+rVV10) used 25 vCPU-minutes.", "Of these, the runs added for the analysis of the band edges (methods run: r²SCAN+rVV10) used 21 vCPU-minutes.", "A calculation may also rest on runs that weren't added for it."]}}